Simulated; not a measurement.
{"material": "amorphous Hf₆₀Ba₂₇Zr₇Si₆ oxide", "family": "amorphous high-κ oxides", "design": {"base": "Hf", "second": "Si", "second_percent": 6, "third": "Ba", "third_percent": 27, "fourth": "Zr", "fourth_percent": 7, "nitrogen": 0}, "nominal_atomic_percent": {"Ba": 9.89, "Hf": 21.98, "O": 63.37, "Si": 2.2, "Zr": 2.56}, "method": "One cell of this glass, which learned potentials quenched from the melt and DFT then relaxed. One cell's values scatter about the glass's. Springs kept the hot anions from pairing. So fast a quench leaves more disorder than a real glass has, and the composition may really crystallise or unmix. VASP then calculated the cells in r²SCAN+rVV10 at one k-point, without spin. A cell counts as relaxed if no force is over 0.15 eV/Å. A learned potential proposes how the ions follow a strain or a field, and directions in which it slides are pinned. That can leave one cell's modulus a fifth too high. The moduli are Voigt's averages, an upper bound. Neighbours are counted within 1.32 times the cation's usual distance to its three nearest anions, and their means are over the cations. The mean bond length averages each kind of bond's median. The formation energy is from the elements' crystals and molecules, whose runs had their own cutoff and k-meshes, with no correction. The electrons' responses are plain r²SCAN's. The spectrum is of independent electrons on a finer mesh, with the empty bands raised by HSE06's shift. Tauc's line is fitted where α is 30,000 to 200,000 per cm, and no gap is given where it ends well below the cells' lowest transitions. The index is at 633 nm, from ε∞ in a finite field, with that spectrum's dispersion.", "check_against_measurements": {"summary": "Against measurements on dense films and bulk glasses of oxides and oxynitrides, this method's mean error, and its root-mean-square error in a change, were: density 1% low and 5% (45 cases); Young's modulus 18% low and 21% (29 cases); index 1% high and 3% (34 cases); dielectric constant κ 3% low and 37% (76 cases); Tauc gap 13% low and 23% (31 cases, and 1 with no value). Over amorphous materials of all sorts, they were 1% high and 2% for 50 bond lengths, and 1% high and 13% for 53 coordination numbers. No formation energy or thermal conductivity was compared.", "properties": {"density": {"bar": "met", "least_change_taken_as_resolved": "12%"}, "Young's modulus": {"bar": "missed, with an error in a change of 21% (23% among films), against a bar of 11% and 64% for predicting no change", "least_change_taken_as_resolved": "26%"}, "refractive index": {"bar": "missed, with an error in a change of 4.1% among films, against a bar of 3.5% and 19% for predicting no change", "least_change_taken_as_resolved": "7%"}, "dielectric constant κ": {"bar": "missed, with an error in a change of 37% (45% among films), against a bar of 15% and 90% for predicting no change", "least_change_taken_as_resolved": "57%"}, "Tauc gap": {"bar": "missed, with an error in a change of 23%, against a bar of 9% and 39% for predicting no change", "least_change_taken_as_resolved": "26%"}, "mean bond length": {"bar": "missed, with an error in a change of 2.7% among films, against a bar of 2% and 22% for predicting no change", "least_change_taken_as_resolved": "4%"}, "mean coordination number": {"bar": "missed, with an error in a change of 13% (15% among films), against a bar of 10% and 69% for predicting no change", "least_change_taken_as_resolved": "17%"}}}, "atoms_in_the_cell": {"Ba": 10, "Hf": 22, "O": 64, "Si": 2, "Zr": 3}, "density_g_per_cm3": 7.031, "youngs_modulus_gpa": 85.391, "mean_coordination": 6.27, "mean_bond_length_angstrom": 2.296, "formation_energy_ev_per_atom": -3.544, "static_dielectric_constant": 14.776, "refractive_index": 1.921, "tauc_gap_ev": 5.463, "bulk_modulus_gpa": 80.456, "shear_modulus_gpa": 32.269, "electronic_dielectric_constant": 3.59, "hse06_gap_between_levels_at_gamma_ev": 5.183, "failures": [], "structure_from_the_learned_potential": {"cubic_cell_side_angstrom": 11.638, "positions_angstrom": {"Ba": [[0.921, 2.842, 1.141], [2.502, 7.229, 9.394], [5.691, 6.945, 3.834], [5.646, 1.024, 0.416], [0.722, 2.954, 6.9], [1.725, 10.74, 5.946], [9.836, 7.886, 4.389], [10.014, 0.07, 11.035], [9.244, 0.721, 6.863], [3.428, 3.165, 9.577]], "Hf": [[1.971, 11.388, 1.936], [8.904, 5.864, 7.827], [7.739, 10.788, 3.833], [4.707, 10.605, 3.034], [10.996, 5.534, 11.014], [1.171, 5.773, 3.912], [10.672, 1.05, 3.787], [6.052, 2.251, 6.837], [8.161, 9.051, 7.647], [4.898, 9.269, 0.22], [4.906, 10.817, 9.066], [5.879, 10.64, 6.207], [7.665, 3.546, 9.81], [1.939, 11.258, 10.077], [2.309, 8.285, 2.61], [6.394, 6.535, 10.038], [3.493, 5.057, 6.513], [2.921, 5.537, 0.773], [5.587, 4.333, 0.61], [8.93, 3.068, 1.342], [11.516, 8.531, 0.248], [6.975, 2.249, 3.824]], "O": [[4.316, 11.438, 5.009], [6.793, 10.465, 8.106], [7.434, 3.188, 5.578], [3.75, 0.588, 9.896], [9.679, 9.274, 0.124], [1.328, 4.996, 11.003], [3.835, 10.883, 1.072], [8.612, 0.956, 3.875], [2.97, 6.843, 3.805], [0.386, 9.873, 10.33], [5.098, 7.566, 8.827], [5.835, 3.121, 10.5], [4.684, 5.614, 1.821], [6.654, 3.035, 1.831], [1.071, 0.644, 8.694], [6.855, 0.665, 5.648], [7.259, 5.114, 11.346], [10.883, 5.395, 4.403], [8.604, 3.568, 3.294], [5.012, 2.395, 4.704], [4.189, 6.94, 6.459], [6.254, 0.441, 3.012], [6.44, 7.928, 11.534], [7.106, 5.15, 8.588], [11.481, 7.354, 10.022], [2.051, 4.596, 5.286], [0.593, 7.687, 3.533], [7.915, 7.345, 2.557], [4.692, 3.667, 7.229], [9.884, 7.719, 7.379], [2.656, 10.099, 3.47], [2.492, 1.643, 5.467], [1.14, 8.942, 7.699], [9.645, 10.233, 8.457], [3.642, 3.574, 0.491], [10.941, 11.291, 5.091], [6.005, 9.688, 4.319], [4.36, 8.628, 2.158], [5.036, 0.575, 7.498], [3.537, 0.936, 2.957], [4.548, 5.765, 10.807], [6.417, 9.988, 1.605], [6.419, 8.342, 6.574], [10.63, 2.522, 5.078], [4.314, 9.556, 7.327], [8.375, 5.95, 5.854], [8.424, 2.242, 11.183], [8.207, 10.044, 5.742], [7.89, 7.567, 8.99], [10.773, 6.822, 0.845], [5.964, 10.557, 10.695], [1.379, 0.507, 0.108], [0.834, 0.968, 2.932], [10.399, 4.126, 0.672], [9.949, 4.268, 7.105], [2.198, 7.49, 0.669], [9.571, 4.954, 9.672], [3.518, 9.633, 10.176], [1.626, 4.977, 2.198], [10.104, 1.554, 1.707], [2.359, 5.009, 8.014], [0.905, 9.699, 1.556], [8.98, 9.872, 2.701], [7.452, 2.265, 8.271]], "Si": [[3.757, 1.33, 4.558], [5.015, 8.042, 7.302]], "Zr": [[7.984, 8.687, 1.242], [9.351, 4.302, 5.139], [11.156, 8.836, 8.635]]}}, "structure_relaxed_by_dft": {"cubic_cell_side_angstrom": 11.626, "positions_angstrom": {"Ba": [[0.938, 2.835, 1.142], [2.502, 7.21, 9.382], [5.68, 6.954, 3.847], [5.601, 1.06, 0.413], [0.716, 2.969, 6.89], [1.746, 10.742, 5.973], [9.836, 7.875, 4.402], [10.021, 0.064, 11.023], [9.23, 0.718, 6.843], [3.429, 3.165, 9.561]], "Hf": [[1.963, 11.377, 1.936], [8.871, 5.861, 7.804], [7.697, 10.744, 3.785], [4.687, 10.606, 3.038], [10.98, 5.508, 10.985], [1.171, 5.768, 3.909], [10.649, 1.02, 3.782], [6.048, 2.264, 6.822], [8.158, 9.051, 7.627], [4.917, 9.268, 0.233], [4.923, 10.815, 9.065], [5.873, 10.651, 6.198], [7.667, 3.555, 9.796], [1.958, 11.235, 10.068], [2.3, 8.28, 2.609], [6.398, 6.548, 10.03], [3.481, 5.062, 6.492], [2.918, 5.524, 0.761], [5.591, 4.351, 0.617], [8.918, 3.054, 1.33], [11.539, 8.491, 0.239], [6.975, 2.227, 3.819]], "O": [[4.305, 11.453, 5.006], [6.794, 10.465, 8.1], [7.437, 3.176, 5.564], [3.756, 0.597, 9.904], [9.702, 9.266, 0.118], [1.327, 4.969, 10.983], [3.84, 10.874, 1.077], [8.595, 0.909, 3.868], [2.957, 6.861, 3.857], [0.417, 9.834, 10.311], [5.099, 7.623, 8.861], [5.828, 3.152, 10.496], [4.664, 5.621, 1.831], [6.652, 3.047, 1.831], [1.095, 0.603, 8.654], [6.836, 0.681, 5.619], [7.258, 5.129, 11.331], [10.88, 5.367, 4.415], [8.617, 3.532, 3.287], [5.01, 2.408, 4.685], [4.16, 6.949, 6.504], [6.223, 0.445, 3.001], [6.462, 7.935, 11.53], [7.078, 5.158, 8.582], [11.472, 7.316, 9.997], [2.027, 4.584, 5.29], [0.571, 7.664, 3.482], [7.916, 7.328, 2.579], [4.686, 3.676, 7.204], [9.863, 7.71, 7.355], [2.646, 10.091, 3.47], [2.477, 1.666, 5.451], [1.141, 8.885, 7.665], [9.645, 10.223, 8.441], [3.642, 3.569, 0.496], [10.943, 11.253, 5.089], [5.964, 9.669, 4.328], [4.345, 8.618, 2.141], [5.044, 0.595, 7.502], [3.516, 0.945, 2.943], [4.541, 5.787, 10.806], [6.445, 9.964, 1.651], [6.408, 8.337, 6.587], [10.594, 2.482, 5.09], [4.305, 9.576, 7.323], [8.344, 5.937, 5.844], [8.41, 2.226, 11.16], [8.166, 10.035, 5.721], [7.893, 7.561, 8.979], [10.723, 6.799, 0.82], [5.981, 10.569, 10.707], [1.369, 0.503, 0.1], [0.818, 0.972, 2.919], [10.403, 4.089, 0.648], [9.928, 4.262, 7.103], [2.147, 7.473, 0.663], [9.535, 4.917, 9.657], [3.533, 9.63, 10.178], [1.646, 4.963, 2.206], [10.072, 1.528, 1.705], [2.356, 4.998, 8.002], [0.913, 9.686, 1.549], [9.005, 9.849, 2.698], [7.45, 2.279, 8.255]], "Si": [[3.744, 1.353, 4.543], [5.0, 8.058, 7.32]], "Zr": [[8.018, 8.658, 1.239], [9.336, 4.279, 5.132], [11.146, 8.814, 8.618]]}}, "run_times": ["melt and quench on the learned potential PET-MAD-S 1.6 (with VASP's single points, to correct its pressure), 6 runs (98 to 101 atoms): 10,487 to 12,619 s each on 4 vCPUs (AMD EPYC).", "r²SCAN+rVV10 relaxation in VASP, 6 runs (98 to 101 atoms): 521 to 2,295 s each on 16 vCPUs (AMD EPYC).", "r²SCAN response to a field in VASP, 4 runs (98 to 101 atoms): 1,405 to 2,961 s each on 16 vCPUs (AMD EPYC, Intel Xeon).", "r²SCAN+rVV10 force constants in VASP, 4 runs (98 to 101 atoms): 610 to 1,290 s each on 16 vCPUs (AMD EPYC, Intel Xeon).", "r²SCAN+rVV10 elastic constants in VASP, 6 runs (98 to 101 atoms): 1,413 to 4,052 s each on 16 vCPUs (AMD EPYC).", "HSE06 levels in VASP, 4 runs (98 to 101 atoms): 264 to 568 s each on 16 vCPUs (AMD EPYC).", "r²SCAN optical spectrum in VASP, 4 runs (98 to 101 atoms): 982 to 1,692 s each on 16 vCPUs (AMD EPYC)."]}